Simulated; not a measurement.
{"formula": "BaYMg2", "space_group": "P4/mmm", "property": "Bader charges", "method": {"name": "r²SCAN, with Bader's analysis of the density", "program": "our DFT code", "known_error": "In our tests on over 100 crystals, our DFT code's and VASP's mean charges of an element differed by 0.01 e in the median, and by about 0.3 e at most, in perchlorates, where our DFT code's match a calculation with all the electrons."}, "notes": ["A Bader charge is not an oxidation state: in a salt it's usually smaller, and in an alloy it also counts how the atoms share the space.", "Our own script averages the atoms' charges, and gives any maximum of the density on a bond between two like atoms of a non-metal or metalloid to those atoms.", "Electrons between the atoms, as in an electride, count as an atom's unless the density has a maximum there."], "caution": "The crystal's structure or ground state is in some doubt; see the notes after the results.", "structure": {"cell": {"a": 3.996, "c": 8.478}, "sites": [["Ba", "1a", 0, 0, 0], ["Y", "1b", 0, 0, 0.5], ["Mg", "2h", 0.5, 0.5, 0.2976]], "relaxed_in": "r²SCAN", "starting_structure": "a calculated one from the Alexandria database"}, "values": {"mean_charges_e": {"Ba": 0.87, "Y": 0.87, "Mg": -0.87}, "mean_basin_volumes_Å3": {"Ba": 34.9, "Y": 26.6, "Mg": 36.9}}, "ground_state": {"method": "r²SCAN", "program": "our DFT code", "energy_above_hull_meV_per_atom": 44, "magnetic_order": "ferromagnetic", "kind_of_order_is_decided_in_this_method": false}, "notes_on_the_results": {"notes": ["The remaining notes are on the crystal's structure and ground state.", "The magnetic order is undecided, since a rougher run with opposed spins, which are slight within the atomic spheres, ended near or below parallel spins and wasn't followed up. DFT often gives a metal weak moments that the real one lacks, so this one's may not be real."]}, "run_times": {"this_property": ["Our DFT code, r²SCAN single point with Bader charges (4 atoms, 1,568 k-points, spin-polarised): 66 s on 4 vCPUs (AMD EPYC)."]}}